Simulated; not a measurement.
{"formula": "Sr2P2S6", "space_group": "P2_1/c", "property": "point defect", "of": {"defect": "P vacancy"}, "method": {"name": "HSE06 supercell at one k-point, with the atoms held where r²SCAN left them after a search in PBEsol, and corrected for its size", "program": "VASP 6.6.1, with our DFT code for the band gap and the permittivities, and pydefect 0.10.1 for the correction", "known_error": "This sort of defect wasn't checked systematically, but donors' levels deeper than 0.1 eV were 0.3 eV from measured ones on average, and anion vacancies' 0.5 eV."}, "notes": ["Charges from +3 to −3 were calculated, in a supercell of 60 atoms whose images lie 10.2 Å apart. There, at one mean-value k-point, away from Γ, VASP relaxed 23 defect structures with PBEsol, and then, with r²SCAN, the best at each charge that the defect held. A relaxation stops, often at its first step in the second functional, once it is predicted to gain under 4 meV more in the first or 8 meV in the second, and that gain is counted. One that runs out of steps may have up to 50 meV left. The size correction (after Kumagai and Oba) uses a static permittivity of 7.9 to 8.9 by axis.", "The remaining notes are on the crystal's structure and ground state.", "The gap in r²SCAN is typically 20 to 30% too narrow, by our tests."], "caution": "Some of these results are doubtful; see the notes after them.", "structure": {"cell": {"a": 6.717, "b": 7.632, "c": 11.436, "beta": 124.27}, "sites": [["Sr", "4e", 0.2092, 0.1132, 0.2493], ["P", "4e", 0.1285, 0.6071, 0.0655], ["S", "4e", 0.0894, 0.2025, 0.9415], ["S", "4e", 0.2794, 0.688, 0.9633], ["S", "4e", 0.3602, 0.5037, 0.2589]], "relaxed_in": "r²SCAN", "starting_structure": "a calculated one from the Materials Project"}, "values": {"host_band_gap_eV": 4.27, "stable_charges": null, "transition_levels": [{"charges": "+1/-1", "above_valence_band_eV": 2.23, "below_conduction_band_eV": 2.04}, {"charges": "-1/-3", "above_valence_band_eV": null, "below_conduction_band_eV": null}]}, "ground_state": {"method": "r²SCAN", "program": "our DFT code", "energy_above_hull_meV_per_atom": 0, "magnetic_order": "none"}, "notes_on_the_results": {"notes": ["VASP then ran HSE06 on seven of the defect's structures and on the perfect cell, with the atoms held. Those are the states that were stable in r²SCAN or might become so, and the hybrid hasn't tested any other charge. The valence-band top is the perfect cell's highest level, moved by r²SCAN's step from its k-point to the true top, and the gap of 4.3 eV is HSE06's by our DFT code.", "The study in r²SCAN has these doubts. At a charge of −3, but for the move of the conduction-band bottom to HSE06's, electrons are bound hardly more deeply than in the perfect crystal, if at all, and may lie on the host. So that charge isn't counted. Whether a charge more negative than −1 is stable isn't known, since that turns on an energy that this method can't give. The hybrid ran only on its structures, so a level beside a charge of −3 isn't settled here either.", "As the Fermi level rises through the gap, the defect's charge seems to go from +1 to −1, then −3. (+1/−1) lies 2.23 eV above the valence-band top and 2.04 eV below the conduction-band bottom. It takes more than one electron at once (negative U), and there the charge 0 lies 0.30 eV higher. (−1/−3) isn't settled, and came out 3.32 eV above the valence-band top and 0.95 eV below the conduction-band bottom. It takes more than one electron at once (negative U), and there the charge −2 lies 0.38 eV higher.", "Counting from the valence-band top, the study from r²SCAN's energies, in the same gap, has (+1/−1) at 2.23 eV; (−1/−3) at 3.26 eV. Not all of that study's levels are settled.", "At a charge of +1, one S atom nearby moves 1.9 Å, into the empty site, and then has 2 S at 2.02 Å and 1 P at 2.29 Å. At a charge of −1, one S atom nearby moves 1.0 Å, and then has 1 S at 2.10 Å, while 3 other S atoms move 0.6 to 0.9 Å, and 4 atoms have between them formed 1 P–S bond of 2.08 Å and 1 S–S bond of 2.10 Å. At a charge of −3, its 3 nearest S (at first 2.03 Å away) move by up to 0.5 Å outwards and 0.5 Å inwards, and its nearest P (at first 2.23 Å away) moves about 0.1 Å inwards, and one P and one S have formed a bond of 2.07 Å.", "At a charge of +1 it has in effect become S on P's site beside a vacancy of S. No barrier to that change was calculated, so a plain vacancy may persist, with other levels. Only the nearest neighbours are listed, so longer bonds may be left out.", "HSE06 often makes so wide a gap too narrow, by a few tenths of an eV or, in the widest, by over 2 eV, so levels may lie further from one edge or both than is given, and one just inside the true gap may be missed."]}, "run_times": {"this_property": ["Our DFT code, r²SCAN single point (20 atoms, 24 k-points): 18 s on 4 vCPUs (Intel Xeon Platinum 8259CL).", "Our DFT code, HSE06 single point with band energies (20 atoms, 12 k-points, bands at 1 k-point): 78 s on 16 vCPUs (AMD EPYC).", "Our DFT code, r²SCAN single point with band energies (20 atoms, 36 k-points, bands at 4 k-points): 17 s on 4 vCPUs (AMD EPYC).", "Our DFT code, r²SCAN DFPT Γ-point phonons, permittivity and Born charges with their ground state (20 atoms, 24 k-points, further k-points of its own for the field's response): 48 s on 16 vCPUs (AMD EPYC).", "pydefect, finite-size charge corrections, 32 runs: 2 to 3 s each on 4 vCPUs, summing to 82 s.", "Its runs, timed or not, include those on the perfect crystal, and the semilocal search for the defect's structures."]}}